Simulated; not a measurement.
{"formula": "La3ReO8", "space_group": "Cmcm", "property": "Bader charges", "method": {"name": "r²SCAN, with Bader's analysis of the density", "program": "our DFT code", "known_error": "In our tests on over 100 crystals, our DFT code's and VASP's mean charges of an element differed by 0.01 e in the median, and by about 0.3 e at most, in perchlorates, where our DFT code's match a calculation with all the electrons."}, "notes": ["Sites are numbered by element in the order of the structure's list, and are given only where an element's atoms differ by 0.05 e or more.", "A Bader charge is not an oxidation state: in a salt it's usually smaller, and in an alloy it also counts how the atoms share the space.", "Our own script averages the atoms' charges, and gives any maximum of the density on a bond between two like atoms of a non-metal or metalloid to those atoms.", "The values leave out spin–orbit coupling.", "The remaining notes are on the crystal's structure and ground state.", "The gap in r²SCAN is typically 20 to 30% too narrow, by our tests."], "structure": {"cell": {"a": 8.69, "b": 12.465, "c": 6.23}, "sites": [["La", "4c", 0, 0.1027, 0.25], ["La", "8g", 0.2238, 0.3847, 0.25], ["Re", "4c", 0, 0.6803, 0.25], ["O", "4c", 0, 0.5345, 0.25], ["O", "4c", 0, 0.8365, 0.25], ["O", "8e", 0.1641, 0, 0], ["O", "8f", 0, 0.3042, 0.0472], ["O", "8g", 0.217, 0.6877, 0.25]], "relaxed_in": "r²SCAN", "starting_structure": "a calculated one from the Materials Project"}, "values": {"mean_charges_e": {"La": 2.19, "Re": 3.11, "O": -1.21}, "charges_of_unlike_sites_e": {"O1": -1.08, "O2": -1.22, "O3": -1.33, "O4": -1.18, "O5": -1.17}, "mean_basin_volumes_Å3": {"La": 18.2, "Re": 8.6, "O": 13.2}}, "ground_state": {"method": "r²SCAN", "program": "our DFT code", "energy_above_hull_meV_per_atom": 17, "magnetic_order": "none"}, "notes_on_the_results": {"notes": ["The remaining notes are on the crystal's structure and ground state.", "The crystal's relaxation began in space group P2_1/m with 24 atoms in the primitive cell, and ended within 0.03 Å of the higher symmetry of space group Cmcm.", "The crystal lies 17 meV per atom above another structure of this formula, one built by analogy with a form of Pr₃ReO₈, in space group P2_1/c."]}, "run_times": {"this_property": ["Our DFT code, r²SCAN single point with Bader charges (24 atoms, 120 k-points): 16 s on 16 vCPUs (AMD EPYC)."]}}